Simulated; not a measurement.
{"formula": "ScMgPt", "space_group": "Pnma", "property": "Bader charges", "method": {"name": "r²SCAN, with Bader's analysis of the density", "program": "our DFT code", "known_error": "In our tests on over 100 crystals, our DFT code's and VASP's mean charges of an element differed by 0.01 e in the median, and by about 0.3 e at most, in perchlorates, where our DFT code's match a calculation with all the electrons."}, "notes": ["A Bader charge is not an oxidation state: in a salt it's usually smaller, and in an alloy it also counts how the atoms share the space.", "Our own script averages the atoms' charges, and gives any maximum of the density on a bond between two like atoms of a non-metal or metalloid to those atoms.", "Electrons between the atoms, as in an electride, count as an atom's unless the density has a maximum there.", "The values leave out spin–orbit coupling."], "structure": {"cell": {"a": 6.659, "b": 4.12, "c": 8.285}, "sites": [["Sc", "4c", 0.035, 0.25, 0.1702], ["Mg", "4c", 0.1384, 0.25, 0.5604], ["Pt", "4c", 0.2367, 0.25, 0.8746]], "relaxed_in": "r²SCAN", "starting_structure": "a calculated one from the Alexandria database"}, "values": {"mean_charges_e": {"Sc": 1.61, "Mg": 1.5, "Pt": -3.11}, "mean_basin_volumes_Å3": {"Sc": 11.8, "Mg": 6.3, "Pt": 38.7}}, "ground_state": {"method": "r²SCAN", "program": "our DFT code", "energy_above_hull_meV_per_atom": 0, "magnetic_order": "none"}, "run_times": {"this_property": ["Our DFT code, r²SCAN single point with Bader charges (12 atoms, 360 k-points): 56 s on 4 vCPUs (Intel Xeon)."]}}